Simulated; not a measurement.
{"formula": "Rb3La2InO6", "space_group": "C2/m", "property": "relaxed structure and formation energy", "method": {"name": "r²SCAN", "program": "dft", "known_error": "On oxides and halides in our tests, it missed measured formation enthalpies by 0.07 eV per atom and volumes by 1% on average. Its competing phases and elements may have used any of our builds. Put on one zero, their energies agreed within 0.13 meV per atom in nine of ten, but about one magnetic run in fifty ended in another state."}, "notes": ["A learned potential took the relaxation's first steps, and DFT finished it. No distortion of lower symmetry was looked for, except any that an order of spins or orbitals brings, so the crystal may be unstable against one.", "The hull is built from a list of measured and predicted phases of these elements, in the same method. Most of those were relaxed by a learned potential and then loosely by DFT, which in a few left the potential's cell as it was.", "A label such as Rb1 counts that element's sites, in the structure's order.", "The formation energy is relative to bcc Rb, double hcp La, tetragonal In and O₂ molecules.", "Our list of phases has no other structure of this formula, so none was compared.", "The gap in r²SCAN is typically 20 to 30% too narrow, by our tests."], "values": {"formation_energy_eV_per_atom": -2.412, "energy_above_hull_meV_per_atom": 52, "cohesive_energy_eV_per_atom": 4.87, "band_gap_eV": 3.32, "gap_is_direct": true, "least_direct_gap_eV": 3.32, "density_g_per_cm3": 5.63, "volume_Å3_per_atom": 18.32, "magnetic_order": "none", "dimensions_of_bonding": 3, "is_polar": false, "nearest_neighbours_Å": {"In–O": 2.28, "La–O": 2.45, "Rb–O": 2.87}, "neighbours": {"Rb1": "6 O (4 at 2.90 and 2 at 3.03 Å)", "Rb2": "6 O (2 at 2.87, 2 at 2.89 and 2 at 3.06 Å)", "La": "6 O at 2.45 Å [LaO₆ octahedron, angles 77 to 99°]", "In": "6 O at 2.28 Å [InO₆ octahedron, angles 85 to 95°]", "O1": "1 In at 2.28 Å, 2 La at 2.45 Å and 3 Rb (2 at 2.87 and 1 at 3.03 Å)", "O2": "1 In at 2.28 Å, 2 La at 2.45 Å and 3 Rb (1 at 2.89, 1 at 2.90 and 1 at 3.06 Å)"}, "shortest_distances_of_other_pairs_Å": {"Rb–Rb": 3.51, "La–In": 3.6, "La–La": 3.6, "Rb–In": 3.85, "Rb–La": 3.87}, "lowest_mixture_of_other_formulas": [{"formula": "RbLaO2", "space_group": "R-3m", "share_of_atoms": 0.667, "formation_energy_eV_per_atom": -2.827, "structure_is_from": "the Materials Project"}, {"formula": "RbInO2", "space_group": "R-3m", "share_of_atoms": 0.333, "formation_energy_eV_per_atom": -1.737, "structure_is_by_analogy": true}], "energy_above_that_mixture_meV_per_atom": 52}, "structure": {"cell": {"a": 6.235, "b": 10.798, "c": 6.85, "beta": 107.57}, "sites": [["Rb", "2a", 0, 0, 0], ["Rb", "4g", 0, 0.3376, 0], ["La", "4h", 0, 0.1669, 0.5], ["In", "2d", 0, 0.5, 0.5], ["O", "4i", 0.2474, 0, 0.6815], ["O", "8j", 0.2166, 0.3438, 0.6815]], "relaxed_in": "r²SCAN", "before_relaxation": {"source": "a calculated one from the Alexandria database", "space_group": "C2/m", "cell": {"a": 6.284, "b": 10.896, "c": 6.912, "beta": 107.51}, "sites": [["Rb", "2a", 0, 0, 0], ["Rb", "4g", 0, 0.3377, 0], ["La", "4h", 0, 0.1668, 0.5], ["In", "2d", 0, 0.5, 0.5], ["O", "4i", 0.2435, 0, 0.681], ["O", "8j", 0.2185, 0.3418, 0.6811]]}}, "notes_on_the_results": {"notes": ["Through its 6 O, La shares edges with 3 La and 3 In. Through its 6 O, In shares edges with 6 La. That count leaves out Rb.", "No moments survive from a start with parallel spins.", "The band gap is direct, at Γ."]}, "run_times": {"relaxation_and_ground_state": ["The learned potential PET-MAD, first guess at the structure, which DFT may not use (12 atoms): 8 s on 4 vCPUs (AMD EPYC).", "r²SCAN single point, 2 runs (12 atoms): 19 s (180 k-points) and 21 s (45 k-points, spin-polarised) on 4 vCPUs (Intel Xeon).", "r²SCAN relaxation (12 atoms, 45 k-points, 5 steps): 24 s on 4 vCPUs (Intel Xeon).", "r²SCAN single point with band energies (12 atoms, 45 k-points, bands at 97 k-points): 4 s on 16 vCPUs (AMD EPYC).", "r²SCAN single point with band energies, 2 runs (12 atoms, 45 k-points): 9 s (bands at 11 k-points) and 20 s (bands at 32 k-points) on 4 vCPUs (Intel Xeon).", "Together these used 7.8 vCPU-minutes."]}}